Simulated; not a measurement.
{"formula": "Y2IrPtIn4", "space_group": "Amm2", "property": "Mössbauer parameters", "of": {"nucleus": "193Ir"}, "method": {"name": "r²SCAN", "program": "dft", "known_error": "These runs use's own PAW data, which differ from the ground state's."}, "notes": ["Spin–orbit coupling is left out, which can move the gradients at and beside Ir, Pt and In. In our tests it moved some heavy elements' by next to nothing, and Bi's in Bi₂Se₃ by over half.", "Where the asymmetry is near 1, the signs and Vzz's axis say little."], "structure": {"cell": {"a": 7.7, "b": 4.382, "c": 10.4}, "sites": [["Y", "2a", 0, 0, 0], ["Y", "2b", 0.5, 0, 0.1445], ["Ir", "2a", 0, 0, 0.2887], ["Pt", "2b", 0.5, 0, 0.8568], ["In", "4c", 0.1983, 0, 0.7131], ["In", "4c", 0.2988, 0, 0.4324]], "relaxed_in": "r²SCAN", "starting_structure": "a calculated one from the Open Quantum Materials Database"}, "values": {"sites": {"Ir": {"isomer_shift_mm_per_s": -0.01, "quadrupole_splitting_mm_per_s": 1.18, "Vzz_1e21_V_per_m2": 6.82, "asymmetry": 0.87, "Vzz_axis": "along a"}}}, "ground_state": {"method": "r²SCAN", "program": "dft", "energy_above_hull_meV_per_atom": 7, "magnetic_order": "none"}, "notes_on_the_results": {"notes": ["The parameters are for atoms at rest. Velocities are for the γ ray of 73 keV. The splitting has the sign of eQVzz, for the ground level's tabulated quadrupole moment Q of +751 mb (Stone, IAEA, INDC(NDS)-0833, 2021).", "By Löwdin's projections in the DFT code, Ir's d orbitals hold 8.21 electrons, and dxy + dx²−y² − (dxz + dyz)/2 − dz² is +0.08, with z along the axis of Vzz. These counts move charge from anions to cations, so they compare only between sites with like neighbours, and to about 0.03 electron. A positive imbalance makes Vzz more positive, but uneven p orbitals, which aren't counted, often outweigh it.", "The isomer shift is against Ir metal, from the density at the nucleus by a straight line that is fitted to the measured shifts of 7 sites. So few sites make the known error itself unsure, and five of them are complex ions, which we calculated in salts of our own choice."]}, "run_times": {"this_property": ["r²SCAN single point with electric field gradients (8 atoms, 2,240 k-points): 1.8 min on 4 vCPUs (Intel Xeon).", "r²SCAN single point with electric field gradients on a coarser k-mesh as a check (8 atoms, 1,080 k-points): 95 s on 4 vCPUs (Intel Xeon).", "r²SCAN single point (8 atoms, 540 k-points): 43 s on 4 vCPUs (AMD EPYC).", "Together these used 16 vCPU-minutes."]}}